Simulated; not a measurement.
{"formula": "UO2(IO3)2", "space_group": "P2_1/c", "property": "orbital make-up of the electronic states", "method": {"name": "r²SCAN, with Löwdin's projections of the states", "program": "our DFT code", "known_error": "In our tests on 61 crystals, our DFT code and VASP agreed within 0.05 eV on a centre and 1 point on a share nine times in ten, but another choice of orbitals often changes a share by 10 to 60% of itself, and typically moves a centre by 0.1 eV, or by 0.3 for an early metal's d and 0.7 for a metal's p."}, "notes": ["Our DFT code projects the states on free atoms' orbitals, made orthogonal by Löwdin's method, and our own script averages over energy, so counts and shares are approximate.", "A shell's centre is the mean energy of the middle 80% of its filled states, over all its element's atoms, and its marks are the means around their 10% and 90% points. Its count includes its share of the bonds, so a formally empty shell has one too.", "What a shell has below the lowest energy that is counted, as in the 2s bands of N, O and F, is left out, so its count can be short.", "Energies are from the valence-band top, and states are counted down to −12 eV. A shell may have gaps between its marks, so its centre is a mean and needn't be a level. Weight in a distant band can pull a mark far out, and the centre too.", "In reality the 5f states of U are much changed by spin–orbit coupling and by correlation, which are left out, so their figures are only a rough guide.", "The shares of the highest filled and the lowest empty state are means over any states that are degenerate with them. Those within 0.3 eV can differ, since a flatter band nearby can outweigh that state.", "The rest of the states lies in shells that aren't named, such as most elements' outer s, or in no orbital, as between the atoms. Most metals' empty p shells aren't projected on, so their neighbours' counts and shares take in part of that weight.", "The d shell of U is wide enough to take in part of the neighbours' states, so its weight in the filled states can be too high.", "These states are calculated without spin–orbit coupling, which would split I 5p.", "The remaining notes are on the crystal's structure and ground state.", "Where empty 5f levels set the gap, that in r²SCAN can be far narrower than a hybrid functional's, and we haven't tested it against measurement.", "With spin–orbit coupling a gap in r²SCAN is usually too narrow, so it needn't be nearer the real one than the gap without."], "structure": {"cell": {"a": 4.247, "b": 16.581, "c": 5.731, "beta": 117.58}, "sites": [["U", "2a", 0, 0, 0], ["I", "4e", 0.4011, 0.162, 0.7202], ["O", "4e", 0.1635, 0.6306, 0.7439], ["O", "4e", 0.1816, 0.0554, 0.3013], ["O", "4e", 0.4214, 0.0642, 0.8883], ["O", "4e", 0.4443, 0.7261, 0.4964]], "relaxed_in": "r²SCAN", "starting_structure": "a measured one from the Crystallography Open Database"}, "values": {"filled_shells": {"U 6d": {"electrons_per_atom": 1.6, "centre_eV": -3.04, "lower_mark_eV": -5.2, "upper_mark_eV": -1.7}, "U 5f": {"electrons_per_atom": 2.6, "centre_eV": -1.59, "lower_mark_eV": -3.4, "upper_mark_eV": -0.3}, "I 5p": {"electrons_per_atom": 2.2, "centre_eV": -4.88, "lower_mark_eV": -7.5, "upper_mark_eV": -1.8}, "O 2p": {"electrons_per_atom": 4.7, "centre_eV": -2.12, "lower_mark_eV": -5.4, "upper_mark_eV": -0.5}}, "shares_within_0.3_eV_of_the_valence_band_top_percent": {"O 2p": 76, "U 5f": 11, "I 5p": 4, "the rest": 9}, "shares_within_0.3_eV_of_the_conduction_band_bottom_percent": {"U 5f": 96, "O 2p": 3, "I 5p": 1, "the rest": 1}, "shares_of_the_highest_filled_state_percent": {"O 2p": 74, "U 5f": 11, "I 5p": 4, "the rest": 11}, "shares_of_the_lowest_empty_state_percent": {"U 5f": 100}}, "ground_state": {"method": "r²SCAN", "program": "our DFT code", "energy_above_hull_meV_per_atom": 0, "magnetic_order": "none"}, "run_times": {"this_property": ["Our DFT code, r²SCAN single point with density of states (22 atoms, 90 k-points, 616-point k-mesh for the density of states): 76 s on 16 vCPUs (AMD EPYC)."]}}